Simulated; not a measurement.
{"formula": "BaRhSb2", "space_group": "Cmcm", "property": "Mössbauer parameters", "of": {"nucleus": "121Sb"}, "method": {"name": "r²SCAN+rVV10", "program": "dft", "known_error": "In our tests its isomer shifts missed 16 measured ones by 0.5 mm/s on average, and its quadrupole couplings missed 83 measured ones of various elements, three of them Sb's, by 10% in the median."}, "notes": ["The parameters are for atoms at rest. Velocities are for the γ ray of 37.13 keV. The coupling is eQVzz, for the ground level's tabulated quadrupole moment Q of −543 mb (Stone, IAEA, INDC(NDS)-0833, 2021). A site's number counts its element's sites in the structure's order.", "The isomer shift is against InSb, from the density at the nucleus by a straight line that is fitted to the measured shifts of 16 sites. In our tests that line put InSb itself at +0.47 mm/s, and not at zero. How well it ranks similar crystals hasn't been tested.", "Spin–orbit coupling is left out, which can move the gradients at and beside Sb. In our tests it moved some heavy elements' by next to nothing, and Bi's in Bi₂Se₃ by over half.", "Where the asymmetry is near 1, the signs and Vzz's axis say little."], "structure": {"cell": {"a": 4.838, "b": 18.488, "c": 4.829}, "sites": [["Ba", "4c", 0, 0.1063, 0.25], ["Rh", "4c", 0, 0.3108, 0.25], ["Sb", "4c", 0, 0.4518, 0.25], ["Sb", "4c", 0, 0.7496, 0.25]], "relaxed_in": "r²SCAN+rVV10", "starting_structure": "a calculated one, made by putting other elements into a structure from the Materials Project or the Crystallography Open Database and relaxing it with the learned potential PET-OMat"}, "values": {"sites": {"Sb1": {"isomer_shift_mm_per_s": -0.66, "quadrupole_coupling_mm_per_s": 11.99, "Vzz_1e21_V_per_m2": -27.3, "asymmetry": 0.94, "Vzz_axis": "along a"}, "Sb2": {"isomer_shift_mm_per_s": 1.0, "quadrupole_coupling_mm_per_s": 7.52, "Vzz_1e21_V_per_m2": -17.2, "asymmetry": 0.21, "Vzz_axis": "along b"}}, "mean_isomer_shift_mm_per_s": 0.17}, "ground_state": {"method": "r²SCAN+rVV10", "program": "dft", "energy_above_hull_meV_per_atom": 0, "magnetic_order": "none"}, "notes_on_the_results": {"notes": ["By Löwdin's projections, Sb1's valence shell holds 1.60 s and 3.41 p electrons, of which the p orbital along the axis of Vzz holds 1.34 electrons, and the two across it 1.03 each on average; Sb2's valence shell holds 1.54 s and 3.32 p electrons, of which the p orbital along the axis of Vzz holds 1.24 electrons, and the two across it 1.04 each on average. These counts move charge from anions to cations, so they compare only between sites with like neighbours, and to about 0.03 electron. In our tests such counts followed large changes of a gradient, but not always those of about 10%. In a few test crystals an s electron was worth about −19 mm/s of shift, and a p electron +1."]}, "run_times": {"this_property": ["r²SCAN+rVV10 single point with electric field gradients, 2 runs (8 atoms): 17 s (896 k-points) and 31 s (1,728 k-points) on 16 vCPUs (AMD EPYC).", "r²SCAN+rVV10 single point (8 atoms, 400 k-points): 40 s on 4 vCPUs (Intel Xeon).", "Together these used 15 vCPU-minutes."]}}